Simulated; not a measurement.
{"subject": "Diffusion of P as an interstitial, or on a site beside an interstitial Ge atom, at charge +1, along the Σ9 (221)[1-10] symmetric tilt boundary of Ge (diamond)", "series": ["Interstitials diffusing along the Σ9 (221)[1-10] symmetric tilt boundary of Ge (diamond), in which the moving element or its charge changes", "Diffusion of P as an interstitial, or on a site beside an interstitial Ge atom, at charge +1, along grain boundaries of Ge (diamond), in which the boundary changes"], "method": "Plane-wave PAW r²SCAN, at a cutoff of 360 eV, with no spin–orbit coupling, zero-point energy, tunnelling or entropy. The periodic cell has 204 sites and one defect, 12.0 Å from its images. Its size is fixed, as are the atoms at its second boundary, 16.2 Å away. The perfect crystal's cell has 216 sites, and meshes that are about as dense. A learned potential proposed the defect's forms and the hops between them, some of several atoms at once, within about 4.5 Å of the boundary. An optimiser of ours then relaxed on r²SCAN's forces the forms that might be lowest, and the forms and saddles of the lowest routes, aiming at 0.03 eV/Å, on 4 k-points and with a Gaussian smearing of 0.01 eV. Those runs had no spin. For some lesser hop it found only a path that stays under the route's top, and no saddle. Hops in which atoms pass from site to site in a ring round the cell were left out. Each relaxed hop was traced from end to end, in steps that move no atom by more than about 0.7 Å, so a short one may have no points but its ends and its top. No frequencies were calculated. Each energy is a single point on 4 k-points, with a search for lower electronic states, extrapolated from a smearing of 0.01 eV. In the hybrids that search is the program's lighter one. The other methods are such single points on r²SCAN's deciding structures, on 4 k-points, scaled to their own volume of Ge: HSE06 (300 eV, lengths × 1.0015), DD-PBE0 (300 eV, lengths × 1.0113) and PBEsol (300 eV, lengths × 0.9995). Lengths, charges and moments are r²SCAN's. DD-PBE0 is a dielectric-dependent hybrid, whose share of exact exchange, 0.057, is one over r²SCAN's electronic permittivity of the host. The cell's charge is fixed, on a uniform background, with no correction for its images. Levels are means over the k-points, counted from the perfect crystal's valence edge. One with little share near the defect is the host's. The cell's charge bends the bands, and so shifts them by tenths of an eV or more. A route is a chain of hops that carries P on without end, at least partly along the named direction, and its migration barrier is its highest point over that defect's lowest form. A guest and its vacancy or extra atom travel together, within about half the cell's width, so routes on which they part are left out. Each migration barrier counts from the lowest state in its own cell, so where the boundary binds the mover it can have a higher one than the crystal and still carry more.", "known_errors": "In random cases with a gap, a second search, twice as hard and on another potential, changed the easiest direction's value by 0.14 eV on average (10% of the mean value), and by over 0.1 eV in 2 of 12, and the other direction's by 0.05 eV on average (3% of the mean value), and by over 0.1 eV in 1 of 10. In tests, mostly of metals' grain boundaries, a new search in a cell of about twice the area changed the easiest direction's value by 0.15 eV on average (8% of the mean value), and by over 0.1 eV in 7 of 12, and the other direction's by 0.13 eV on average (6% of the mean value), and by over 0.1 eV in 3 of 11. One ordered boundary or interface at 0 K isn't a real one, which is more disordered and has many routes.", "lab_check": "Too few measurements could be compared to pass or fail our migration barriers in semiconductors. The mean error of r²SCAN was 1.39 eV for 5 activation energies of guests in polycrystalline Si, two of them of one guest (51% of their size, with 4 of ours too low). A dopant's measured one includes the cost of forming the defect that carries it, which a migration barrier doesn't. Counted instead from the dopant on its site, as we did only afterwards, As's two values are 30 and 33% too low.", "clean_boundary": {"method": "r²SCAN", "crystal": "diamond", "sigma": 9, "disorientation_deg": 38.94, "energy_J_m2": 0.194, "excess_volume_A": 0.09, "work_of_separation_J_m2": 2.35, "roomiest_hole_radius_A": 2.74, "roomiest_hole_radius_in_the_bulk_A": 2.46, "repeat_in_coincidence_cells": 1, "found_by": "A search of 1,113 trials on interatomic potentials, ranked by the learned PET-MAD, varied the grains' slide, the boundary's number of atoms and its repeat, at the crystal's composition. r²SCAN relaxed the lowest candidates, and this is the lowest of those that ended soundly, or the simplest that ties with it."}, "gap_of_the_perfect_crystal_eV": {"r²SCAN": 0.35, "HSE06": 0.7, "DD-PBE0": 0.0, "PBEsol": 0.0}, "doubts": ["Some of these results are doubtful; see the notes after them."], "in_the_perfect_crystal": [{"defect": "P as an interstitial, or on a site beside an interstitial Ge atom", "searched": {"PET-MAD": {"starts": 124, "forms": 23, "paths": 361}, "r²SCAN": {"forms": 13, "paths": 7}}, "forms": [{"form": "A", "P": {"neighbours_A": {"Ge": [2.21, 2.34, 2.34]}, "next_atom_beyond_those_A": 2.98, "Voronoi_volume_A3": 20.3, "from_the_nearest_Ge_site_A": 1.51, "Bader_charge_e": -0.67}, "host_atoms_well_off_their_sites": 1, "levels": {"r²SCAN": {"highest_filled": {"eV": -0.22, "share_near_the_defect": 0.02}, "lowest_empty": {"eV": 0.36, "share_near_the_defect": 0.48}}, "HSE06": {"highest_filled": {"eV": -0.22, "share_near_the_defect": 0.02}, "lowest_empty": {"eV": 0.66, "share_near_the_defect": 0.47}}}, "over_the_lowest_form_eV": {"r²SCAN": 0.0}}], "main_hops": [{"hop": 1, "between_forms": ["A", "A"], "atoms_that_move_A": [["P", 3.62], ["Ge", 0.86]], "P_at_the_top": {"neighbours_A": {"Ge": [2.29, 2.31, 2.46]}, "next_atom_beyond_those_A": 2.8, "Voronoi_volume_A3": 21.7, "Bader_charge_e": -0.64}, "levels": {"r²SCAN": {"highest_filled": {"eV": -0.22, "share_near_the_defect": 0.05}, "lowest_empty": {"eV": 0.14, "share_near_the_defect": 0.51}}, "HSE06": {"highest_filled": {"eV": -0.21, "share_near_the_defect": 0.05}, "lowest_empty": {"eV": 0.43, "share_near_the_defect": 0.51}}}, "top_over_its_two_ends_eV": {"r²SCAN": [0.38, 0.38]}, "top_over_the_lowest_form_eV": {"r²SCAN": 0.38}}], "lowest_route_in_any_direction": {"hops_in_a_repeat": 6, "repeat_A": 12.03, "highest_hop": 1, "migration_barrier_eV": {"r²SCAN": 0.38, "HSE06": 0.38, "DD-PBE0": 0.3, "PBEsol": 0.23}}}], "at_the_boundary": [{"defect": "P as an interstitial, or on a site beside an interstitial Ge atom", "searched": {"PET-MAD": {"starts": 171, "forms": 74, "paths": 162}, "r²SCAN": {"forms": 30, "paths": 19, "further_tops_looked_at": 42}}, "forms": [{"form": "A", "P": {"height_A": 1.09, "neighbours_A": {"Ge": [2.2, 2.29, 2.52]}, "next_atom_beyond_those_A": 3.26, "Voronoi_volume_A3": 22.7, "from_the_nearest_Ge_site_A": 1.61, "Bader_charge_e": -0.55}, "levels": {"r²SCAN": {"highest_filled": {"eV": -0.33, "share_near_the_defect": 0.01}, "lowest_empty": {"eV": 0.44, "share_near_the_defect": 0.4}}, "HSE06": {"highest_filled": {"eV": -0.31, "share_near_the_defect": 0.01}, "lowest_empty": {"eV": 0.74, "share_near_the_defect": 0.39}}}, "over_the_lowest_form_eV": {"r²SCAN": 0.0}}, {"form": "B", "P": {"height_A": 0.77, "neighbours_A": {"Ge": [2.33, 2.38, 2.39, 2.41]}, "next_atom_beyond_those_A": 3.48, "Voronoi_volume_A3": 21.3, "from_the_nearest_Ge_site_A": 0.54, "Bader_charge_e": -0.74}, "Ge_atom_farthest_off_a_site": {"height_A": 0.77, "neighbours_A": {"P": [2.33], "Ge": [2.36]}, "next_atom_beyond_those_A": 2.94, "Voronoi_volume_A3": 23.0, "from_the_nearest_Ge_site_A": 1.97}, "P_to_that_A": 2.33, "host_atoms_well_off_their_sites": 1, "levels": {"r²SCAN": {"highest_filled": {"eV": -0.33, "share_near_the_defect": 0.04}, "lowest_empty": {"eV": 0.61, "share_near_the_defect": 0.32}}, "HSE06": {"highest_filled": {"eV": -0.32, "share_near_the_defect": 0.03}, "lowest_empty": {"eV": 0.9, "share_near_the_defect": 0.32}}}, "over_the_lowest_form_eV": {"r²SCAN": 0.02}}, {"form": "C", "P": {"height_A": 0.29, "neighbours_A": {"Ge": [2.26, 2.34, 2.48]}, "next_atom_beyond_those_A": 3.13, "Voronoi_volume_A3": 23.1, "from_the_nearest_Ge_site_A": 1.81, "Bader_charge_e": -0.57}, "levels": {"r²SCAN": {"highest_filled": {"eV": -0.33, "share_near_the_defect": 0.01}, "lowest_empty": {"eV": 0.28, "share_near_the_defect": 0.4}}}, "over_the_lowest_form_eV": {"r²SCAN": 0.08}}, {"form": "D", "P": {"height_A": 1.72, "neighbours_A": {"Ge": [2.26, 2.31, 2.42]}, "next_atom_beyond_those_A": 3.07, "Voronoi_volume_A3": 23.1, "from_the_nearest_Ge_site_A": 1.82, "Bader_charge_e": -0.58}, "levels": {"r²SCAN": {"highest_filled": {"eV": -0.33, "share_near_the_defect": 0.01}, "lowest_empty": {"eV": 0.3, "share_near_the_defect": 0.42}}}, "over_the_lowest_form_eV": {"r²SCAN": 0.27}}], "main_hops": [{"hop": 1, "between_forms": ["C", "C"], "atoms_that_move_A": [["P", 1.12]], "P_at_the_top": {"height_A": 0.48, "neighbours_A": {"Ge": [2.24, 2.25]}, "next_atom_beyond_those_A": 3.08, "Voronoi_volume_A3": 24.2, "Bader_charge_e": -0.55, "moment_muB": 0.48}, "levels": {"r²SCAN": {"highest_filled": {"eV": -0.28, "share_near_the_defect": 0.24}, "lowest_empty": {"eV": 0.29, "share_near_the_defect": 0.56}, "cell_moment_muB": 1.0}}, "top_over_its_two_ends_eV": {"r²SCAN": [0.07, 0.07]}, "top_over_the_lowest_form_eV": {"r²SCAN": 0.16}}, {"hop": 2, "between_forms": ["D", "C"], "atoms_that_move_A": [["P", 1.72]], "P_at_the_top": {"height_A": 1.31, "neighbours_A": {"Ge": [2.41, 2.46, 2.55, 2.61]}, "next_atom_beyond_those_A": 2.94, "Voronoi_volume_A3": 22.3, "Bader_charge_e": -0.46}, "levels": {"r²SCAN": {"highest_filled": {"eV": -0.34, "share_near_the_defect": 0.02}, "lowest_empty": {"eV": 0.53, "share_near_the_defect": 0.38}}}, "top_over_its_two_ends_eV": {"r²SCAN": [0.07, 0.25]}, "top_over_the_lowest_form_eV": {"r²SCAN": 0.33}}, {"hop": 3, "between_forms": ["A", "D"], "atoms_that_move_A": [["P", 2.26], ["Ge", 0.85]], "P_at_the_top": {"height_A": 0.89, "neighbours_A": {"Ge": [2.3, 2.36, 2.73, 2.77]}, "next_atom_beyond_those_A": 3.33, "Voronoi_volume_A3": 23.7, "Bader_charge_e": -0.62}, "levels": {"r²SCAN": {"highest_filled": {"eV": -0.3, "share_near_the_defect": 0.33}, "lowest_empty": {"eV": 0.21, "share_near_the_defect": 0.47}}, "HSE06": {"highest_filled": {"eV": -0.33, "share_near_the_defect": 0.13}, "lowest_empty": {"eV": 0.47, "share_near_the_defect": 0.49}}}, "top_over_its_two_ends_eV": {"r²SCAN": [0.39, 0.13]}, "top_over_the_lowest_form_eV": {"r²SCAN": 0.39}}, {"hop": 4, "between_forms": ["C", "B"], "atoms_that_move_A": [["P", 3.62], ["Ge", 1.83]], "P_at_the_top": {"height_A": 0.46, "neighbours_A": {"Ge": [2.24, 2.3, 2.32]}, "next_atom_beyond_those_A": 3.22, "Voronoi_volume_A3": 22.5, "Bader_charge_e": -0.7, "moment_muB": -0.45}, "levels": {"r²SCAN": {"highest_filled": {"eV": -0.27, "share_near_the_defect": 0.29}, "lowest_empty": {"eV": 0.04, "share_near_the_defect": 0.57}, "cell_moment_muB": -2.0}}, "top_over_its_two_ends_eV": {"r²SCAN": [1.08, 1.14]}, "top_over_the_lowest_form_eV": {"r²SCAN": 1.16}}, {"hop": 5, "between_forms": ["A", "B"], "atoms_that_move_A": [["P", 2.47], ["Ge", 2.42]], "P_at_the_top": {"height_A": 0.59, "neighbours_A": {"Ge": [2.29, 2.29, 2.3]}, "next_atom_beyond_those_A": 3.27, "Voronoi_volume_A3": 23.3, "Bader_charge_e": -0.71, "moment_muB": -0.28}, "levels": {"r²SCAN": {"highest_filled": {"eV": -0.22, "share_near_the_defect": 0.35}, "lowest_empty": {"eV": -0.0, "share_near_the_defect": 0.49}}, "HSE06": {"highest_filled": {"eV": -0.2, "share_near_the_defect": 0.35}, "lowest_empty": {"eV": 0.22, "share_near_the_defect": 0.51}}}, "top_over_its_two_ends_eV": {"r²SCAN": [1.27, 1.24]}, "top_over_the_lowest_form_eV": {"r²SCAN": 1.27}}], "lowest_route_along_[1-10]": {"hops_in_a_repeat": 4, "repeat_A": {"[1-10]": 4.01, "[11-4]": 0.0}, "highest_hop": 3, "migration_barrier_eV": {"r²SCAN": 0.39, "HSE06": 0.45, "DD-PBE0": 0.42, "PBEsol": 0.35}}, "lowest_route_along_[11-4]": {"hops_in_a_repeat": 6, "repeat_A": {"[1-10]": 0.0, "[11-4]": 12.04}, "highest_hop": 5, "migration_barrier_eV": {"r²SCAN": 1.27, "HSE06": 1.37, "DD-PBE0": 1.2, "PBEsol": 1.14}}}], "result": {"in the perfect crystal": {"migration_barrier_eV": {"r²SCAN": 0.38, "HSE06": 0.38, "DD-PBE0": 0.3, "PBEsol": 0.23}}, "along [1-10]": {"migration_barrier_eV": {"r²SCAN": 0.39, "HSE06": 0.45, "DD-PBE0": 0.42, "PBEsol": 0.35}}, "along [11-4]": {"migration_barrier_eV": {"r²SCAN": 1.27, "HSE06": 1.37, "DD-PBE0": 1.2, "PBEsol": 1.14}}, "easiest_direction_less_the_perfect_crystal_eV": {"r²SCAN": 0.02, "HSE06": 0.07, "DD-PBE0": 0.12, "PBEsol": 0.12}, "agreement": "In HSE06, DD-PBE0 and PBEsol the migration barrier is higher along the boundary. In r²SCAN the difference is within 0.05 eV of zero. They span 0.10 eV, or 83% of the largest. A charged cell gives no segregation energy, so this doesn't say whether the boundary carries more or less than the crystal. A barrier can be higher only because the defect is bound.", "log10_rates": {"about": "The common logarithm of (kT/h) exp(−E/kT), per second, with that migration barrier as E. The prefactor is assumed, and entropies and correlation are left out, so it may be off by a few powers of ten. It's for a defect that is already there.", "at_400_C": {"easiest direction": {"r²SCAN": 10.2, "HSE06": 9.8, "DD-PBE0": 10.0, "PBEsol": 10.5, "spread": 0.7}, "perfect crystal": {"r²SCAN": 10.3, "HSE06": 10.3, "DD-PBE0": 10.9, "PBEsol": 11.4, "spread": 1.1}}, "at_800_C": {"easiest direction": {"r²SCAN": 11.5, "HSE06": 11.2, "DD-PBE0": 11.4, "PBEsol": 11.7, "spread": 0.5}, "perfect crystal": {"r²SCAN": 11.6, "HSE06": 11.6, "DD-PBE0": 11.9, "PBEsol": 12.3, "spread": 0.7}}}}, "structures": {"of": "P as an interstitial, or on a site beside an interstitial Ge atom, at the boundary, relaxed in r²SCAN", "cell_A": [[12.042, 0.0, 0.0], [0.0, 12.042, 0.0], [0.0, 0.0, 32.3377]], "boundary_at_z_A": 16.17, "symbols": "Ge Ge Ge Ge Ge Ge Ge Ge Ge Ge Ge Ge Ge Ge Ge Ge Ge Ge Ge Ge Ge Ge Ge Ge Ge Ge Ge Ge Ge Ge Ge Ge Ge Ge Ge Ge Ge Ge Ge Ge Ge Ge Ge Ge Ge Ge Ge Ge Ge Ge Ge Ge Ge Ge Ge Ge Ge Ge Ge Ge Ge Ge Ge Ge Ge Ge Ge Ge Ge Ge Ge Ge Ge Ge Ge Ge Ge Ge Ge Ge Ge Ge Ge Ge Ge Ge Ge Ge Ge Ge Ge Ge Ge Ge Ge Ge Ge Ge Ge Ge Ge Ge Ge Ge Ge Ge Ge Ge Ge Ge Ge Ge Ge Ge Ge Ge Ge Ge Ge Ge Ge Ge Ge Ge Ge Ge Ge Ge Ge Ge Ge Ge Ge Ge Ge Ge Ge Ge Ge Ge Ge Ge Ge Ge Ge Ge Ge Ge Ge Ge Ge Ge Ge Ge Ge Ge Ge Ge Ge Ge Ge Ge Ge Ge Ge Ge Ge Ge Ge Ge Ge Ge Ge Ge Ge Ge Ge Ge Ge Ge Ge Ge Ge Ge Ge Ge Ge Ge Ge Ge Ge Ge Ge Ge Ge Ge Ge Ge Ge Ge Ge Ge Ge Ge P", "lowest_form_A": [[3.01, 7.22, 0.28], [1.0, 5.86, 0.72], [1.0, 10.48, 1.3], [3.01, 9.16, 1.72], [3.01, 3.14, 30.62], [1.0, 4.46, 31.04], [1.0, 11.88, 31.62], [3.01, 1.2, 32.06], [7.02, 7.22, 0.28], [5.02, 5.86, 0.72], [5.02, 10.48, 1.3], [7.02, 9.16, 1.72], [7.02, 3.14, 30.62], [5.02, 4.46, 31.04], [5.02, 11.88, 31.62], [7.02, 1.2, 32.06], [11.04, 7.22, 0.28], [9.03, 5.86, 0.72], [9.03, 10.48, 1.3], [11.04, 9.16, 1.72], [11.04, 3.14, 30.62], [9.03, 4.46, 31.04], [9.03, 11.88, 31.62], [11.04, 1.2, 32.06], [3.02, 1.58, 2.18], [1.02, 0.33, 2.83], [1.02, 5.02, 3.02], [3.02, 3.67, 3.46], [3.03, 8.38, 4.05], [1.02, 7.02, 4.47], [1.03, 11.66, 5.13], [3.04, 10.33, 5.54], [3.03, 2.98, 5.86], [1.02, 1.67, 6.45], [1.04, 6.32, 6.84], [3.04, 4.96, 7.31], [3.06, 9.66, 7.88], [1.04, 8.34, 8.25], [1.03, 0.98, 8.82], [3.04, 11.68, 9.29], [3.04, 4.29, 9.68], [1.04, 2.98, 10.26], [1.07, 7.69, 10.58], [3.05, 6.32, 11.03], [3.04, 11.0, 11.66], [1.04, 9.63, 12.08], [1.04, 2.3, 12.66], [3.04, 0.95, 13.13], [2.98, 5.7, 13.35], [1.04, 4.38, 14.01], [0.99, 8.92, 14.44], [2.98, 7.6, 14.89], [3.0, 0.17, 15.46], [0.97, 10.87, 15.89], [0.96, 4.81, 16.47], [2.94, 6.22, 16.92], [2.99, 1.58, 17.47], [0.98, 2.89, 17.92], [0.96, 10.49, 18.36], [2.98, 11.73, 19.0], [2.95, 7.04, 19.24], [0.96, 8.4, 19.68], [0.97, 3.68, 20.25], [2.97, 5.04, 20.69], [2.98, 0.37, 21.32], [0.97, 1.7, 21.72], [0.97, 9.07, 22.08], [2.96, 10.39, 22.68], [2.98, 5.71, 23.06], [0.98, 7.07, 23.52], [0.98, 2.36, 24.06], [2.98, 3.7, 24.48], [2.98, 11.05, 25.05], [0.97, 0.35, 25.49], [0.98, 7.74, 25.89], [2.99, 9.04, 26.48], [2.99, 4.35, 26.82], [0.99, 5.69, 27.22], [0.99, 1.02, 27.86], [3.0, 2.38, 28.28], [3.0, 9.72, 28.88], [0.99, 11.06, 29.31], [1.0, 6.37, 29.53], [3.0, 7.62, 30.16], [7.03, 1.59, 2.18], [5.03, 0.34, 2.82], [5.02, 5.03, 3.03], [7.03, 3.68, 3.46], [7.04, 8.37, 4.05], [5.03, 7.02, 4.49], [5.04, 11.67, 5.12], [7.04, 10.33, 5.52], [7.04, 2.98, 5.86], [5.04, 1.68, 6.46], [5.04, 6.32, 6.85], [7.04, 4.98, 7.3], [7.05, 9.65, 7.87], [5.07, 8.3, 8.32], [5.04, 0.99, 8.83], [7.04, 11.67, 9.27], [7.05, 4.26, 9.67], [5.04, 2.98, 10.28], [5.09, 7.62, 10.68], [7.12, 6.26, 11.1], [7.03, 11.01, 11.66], [5.04, 9.63, 12.11], [5.04, 2.33, 12.7], [7.05, 0.98, 13.12], [6.99, 5.62, 13.52], [4.92, 4.41, 14.04], [5.01, 8.9, 14.45], [7.02, 7.6, 14.96], [7.03, 0.18, 15.47], [5.02, 10.84, 15.9], [4.95, 4.86, 16.5], [6.85, 6.36, 17.08], [7.0, 1.59, 17.49], [4.99, 2.9, 17.92], [4.99, 10.48, 18.37], [6.99, 11.73, 19.01], [6.92, 7.12, 19.38], [4.92, 8.44, 19.74], [4.98, 3.68, 20.26], [6.98, 5.04, 20.72], [6.99, 0.37, 21.33], [4.98, 1.7, 21.73], [4.95, 9.09, 22.12], [6.99, 10.37, 22.66], [6.99, 5.72, 23.09], [4.98, 7.07, 23.53], [4.99, 2.36, 24.07], [7.0, 3.69, 24.49], [7.0, 11.03, 25.04], [4.99, 0.34, 25.49], [4.99, 7.74, 25.9], [7.0, 9.04, 26.48], [7.0, 4.35, 26.83], [5.0, 5.69, 27.22], [5.0, 1.02, 27.85], [7.01, 2.37, 28.28], [7.01, 9.72, 28.88], [5.01, 11.06, 29.31], [5.01, 6.37, 29.53], [7.02, 7.62, 30.16], [11.05, 1.58, 2.18], [9.04, 0.34, 2.79], [9.04, 5.03, 3.03], [11.05, 3.68, 3.46], [11.06, 8.36, 4.05], [9.04, 7.02, 4.49], [9.05, 11.64, 5.07], [11.06, 10.33, 5.52], [11.06, 2.98, 5.84], [9.05, 1.65, 6.35], [9.06, 6.32, 6.86], [11.07, 4.97, 7.28], [11.07, 9.65, 7.86], [9.05, 8.32, 8.29], [9.05, 0.92, 8.68], [11.06, 11.66, 9.26], [11.08, 4.29, 9.64], [9.07, 2.91, 10.02], [9.07, 7.67, 10.65], [11.11, 6.35, 10.97], [11.07, 10.96, 11.63], [9.04, 9.65, 12.1], [9.1, 2.11, 12.3], [11.1, 0.91, 13.08], [11.2, 5.76, 13.3], [9.4, 4.18, 13.42], [9.02, 8.91, 14.45], [11.01, 7.61, 14.89], [11.0, 0.2, 15.45], [9.02, 10.84, 15.91], [8.88, 5.05, 16.84], [11.03, 6.22, 16.9], [10.99, 1.62, 17.47], [8.99, 2.92, 18.02], [9.0, 10.48, 18.37], [11.0, 11.74, 18.99], [11.0, 7.04, 19.24], [8.99, 8.4, 19.68], [8.99, 3.67, 20.35], [11.01, 5.04, 20.7], [11.01, 0.37, 21.32], [9.0, 1.69, 21.77], [9.0, 9.07, 22.08], [11.0, 10.37, 22.66], [11.01, 5.72, 23.07], [9.0, 7.07, 23.52], [9.01, 2.36, 24.1], [11.01, 3.7, 24.48], [11.02, 11.04, 25.04], [9.01, 0.34, 25.5], [9.01, 7.74, 25.89], [11.02, 9.04, 26.48], [11.02, 4.35, 26.82], [9.01, 5.69, 27.22], [9.02, 1.02, 27.86], [11.02, 2.38, 28.28], [11.03, 9.72, 28.88], [9.02, 11.06, 29.31], [9.02, 6.37, 29.53], [11.03, 7.62, 30.16], [7.97, 3.9, 15.08]], "top_of_the_easiest_route_A": [[3.01, 7.22, 0.28], [1.0, 5.86, 0.72], [1.0, 10.48, 1.3], [3.01, 9.16, 1.72], [3.01, 3.14, 30.62], [1.0, 4.46, 31.04], [1.0, 11.88, 31.62], [3.01, 1.2, 32.06], [7.02, 7.22, 0.28], [5.02, 5.86, 0.72], [5.02, 10.48, 1.3], [7.02, 9.16, 1.72], [7.02, 3.14, 30.62], [5.02, 4.46, 31.04], [5.02, 11.88, 31.62], [7.02, 1.2, 32.06], [11.04, 7.22, 0.28], [9.03, 5.86, 0.72], [9.03, 10.48, 1.3], [11.04, 9.16, 1.72], [11.04, 3.14, 30.62], [9.03, 4.46, 31.04], [9.03, 11.88, 31.62], [11.04, 1.2, 32.06], [3.01, 1.59, 2.18], [1.0, 0.34, 2.81], [1.01, 5.04, 3.03], [3.01, 3.69, 3.47], [3.01, 8.39, 4.06], [1.01, 7.03, 4.49], [1.0, 11.7, 5.12], [3.01, 10.37, 5.52], [3.01, 3.0, 5.87], [1.01, 1.7, 6.46], [1.01, 6.35, 6.86], [3.01, 4.99, 7.31], [3.01, 9.71, 7.85], [1.01, 8.37, 8.27], [1.01, 1.02, 8.84], [3.01, 11.71, 9.29], [3.01, 4.31, 9.69], [1.01, 3.0, 10.28], [1.03, 7.71, 10.61], [3.01, 6.35, 11.03], [3.01, 11.02, 11.67], [1.01, 9.66, 12.11], [1.01, 2.31, 12.68], [3.01, 0.96, 13.14], [3.01, 5.66, 13.34], [1.02, 4.38, 13.99], [1.02, 8.88, 14.45], [3.01, 7.55, 14.87], [3.01, 0.14, 15.46], [1.01, 10.81, 15.9], [1.02, 4.76, 16.45], [3.02, 6.15, 16.89], [3.01, 1.53, 17.48], [1.01, 2.84, 17.92], [1.02, 10.4, 18.36], [3.01, 11.67, 19.01], [3.01, 6.96, 19.22], [1.02, 8.32, 19.66], [1.01, 3.62, 20.25], [3.01, 4.98, 20.69], [3.01, 0.32, 21.31], [1.01, 1.65, 21.72], [1.01, 9.01, 22.06], [3.01, 10.32, 22.65], [3.01, 5.67, 23.06], [1.01, 7.03, 23.51], [1.01, 2.32, 24.06], [3.01, 3.66, 24.48], [3.01, 11.0, 25.03], [1.0, 0.31, 25.48], [1.01, 7.71, 25.89], [3.01, 9.02, 26.48], [3.01, 4.33, 26.81], [1.0, 5.66, 27.21], [1.0, 1.0, 27.85], [3.01, 2.36, 28.28], [3.01, 9.7, 28.87], [1.0, 11.05, 29.31], [1.0, 6.36, 29.52], [3.01, 7.61, 30.16], [7.03, 1.59, 2.18], [5.02, 0.34, 2.82], [5.02, 5.04, 3.03], [7.03, 3.69, 3.47], [7.02, 8.39, 4.06], [5.02, 7.03, 4.49], [5.02, 11.7, 5.12], [7.02, 10.36, 5.53], [7.02, 3.0, 5.87], [5.02, 1.7, 6.46], [5.01, 6.35, 6.86], [7.02, 5.0, 7.3], [7.02, 9.7, 7.86], [5.01, 8.37, 8.27], [5.02, 1.02, 8.84], [7.02, 11.7, 9.3], [7.01, 4.33, 9.68], [5.02, 3.0, 10.28], [5.0, 7.71, 10.6], [7.0, 6.39, 10.99], [7.02, 11.01, 11.67], [5.01, 9.66, 12.11], [5.01, 2.31, 12.68], [7.01, 0.96, 13.15], [6.93, 5.72, 13.3], [5.0, 4.38, 13.99], [5.01, 8.88, 14.45], [7.02, 7.58, 14.87], [7.02, 0.14, 15.48], [5.01, 10.81, 15.9], [5.01, 4.76, 16.45], [6.98, 6.17, 16.89], [7.0, 1.5, 17.52], [5.01, 2.84, 17.92], [5.01, 10.4, 18.36], [7.01, 11.63, 19.03], [7.02, 6.99, 19.22], [5.0, 8.32, 19.66], [5.01, 3.62, 20.25], [7.01, 5.0, 20.69], [7.02, 0.31, 21.32], [5.02, 1.65, 21.72], [5.02, 9.01, 22.06], [7.03, 10.31, 22.66], [7.02, 5.68, 23.07], [5.01, 7.03, 23.51], [5.02, 2.32, 24.06], [7.02, 3.66, 24.47], [7.03, 11.0, 25.03], [5.02, 0.31, 25.48], [5.02, 7.71, 25.89], [7.02, 9.01, 26.48], [7.03, 4.33, 26.81], [5.02, 5.66, 27.21], [5.02, 1.0, 27.85], [7.02, 2.36, 28.28], [7.03, 9.7, 28.87], [5.02, 11.05, 29.31], [5.02, 6.36, 29.52], [7.03, 7.61, 30.16], [11.04, 1.59, 2.18], [9.03, 0.34, 2.82], [9.03, 5.04, 3.03], [11.04, 3.69, 3.47], [11.04, 8.39, 4.06], [9.03, 7.03, 4.49], [9.03, 11.69, 5.12], [11.04, 10.36, 5.53], [11.04, 3.0, 5.87], [9.03, 1.7, 6.45], [9.03, 6.35, 6.86], [11.04, 5.0, 7.3], [11.04, 9.7, 7.86], [9.03, 8.36, 8.28], [9.03, 0.99, 8.82], [11.05, 11.7, 9.3], [11.06, 4.33, 9.68], [9.04, 3.04, 10.2], [9.03, 7.7, 10.62], [11.06, 6.39, 10.99], [11.05, 11.01, 11.67], [9.03, 9.66, 12.1], [9.04, 2.24, 12.59], [11.06, 0.95, 13.15], [11.12, 5.71, 13.3], [9.02, 4.56, 13.69], [9.03, 8.89, 14.45], [11.04, 7.58, 14.87], [11.05, 0.14, 15.48], [9.03, 10.82, 15.91], [9.04, 4.85, 16.6], [11.1, 6.17, 16.89], [11.07, 1.5, 17.52], [9.03, 2.76, 18.0], [9.03, 10.42, 18.37], [11.05, 11.63, 19.03], [11.05, 6.99, 19.23], [9.03, 8.33, 19.66], [9.03, 3.67, 20.32], [11.06, 5.0, 20.69], [11.05, 0.31, 21.32], [9.03, 1.63, 21.72], [9.03, 9.01, 22.06], [11.04, 10.31, 22.66], [11.04, 5.68, 23.06], [9.03, 7.03, 23.51], [9.03, 2.33, 24.06], [11.04, 3.66, 24.47], [11.04, 11.0, 25.03], [9.03, 0.31, 25.48], [9.03, 7.71, 25.89], [11.04, 9.01, 26.48], [11.04, 4.33, 26.81], [9.03, 5.66, 27.21], [9.03, 1.0, 27.85], [11.04, 2.36, 28.28], [11.04, 9.7, 28.87], [9.03, 11.05, 29.31], [9.03, 6.36, 29.52], [11.04, 7.61, 30.16], [9.04, 2.9, 15.28]]}, "notes_on_the_results": {"doubts": ["For P as an interstitial, or on a site beside an interstitial Ge atom, at the boundary: the final single point at its highest point along [11-4] is magnetic, which lowers it by 0.06 eV in HSE06, and it wasn't relaxed in that state."]}, "run_times": ["search for forms and paths on the learned potential PET-MAD (205 atoms): 2,875 s on 16 vCPUs (Intel Xeon 6975P-C).", "r²SCAN relaxations of forms, paths and saddles in the DFT code, 67 runs (205 atoms): 18 to 326 s each on one H100.", "search for forms and paths on the learned potential PET-MAD, 26 runs (205 to 217 atoms): 5 to 7,614 s each on 8 vCPUs (AMD EPYC 9755).", "r²SCAN single point, with a search for lower electronic states, in the DFT code, 11 runs (205 to 217 atoms): 20 to 72 s each on one H100.", "HSE06 stresses of the perfect crystal, for its lattice, in the DFT code (2 atoms): 14 s on 16 vCPUs (AMD EPYC).", "HSE06 single point, with a search for lower electronic states, in the DFT code, 8 runs (204 to 217 atoms): 62 to 179 s each on one H100.", "r²SCAN electronic permittivity of the perfect crystal (2 atoms): 6 s on 16 vCPUs (AMD EPYC).", "DD-PBE0 stresses of the perfect crystal, for its lattice, in the DFT code (2 atoms): 16 s on 16 vCPUs (AMD EPYC).", "DD-PBE0 single point, with a search for lower electronic states, in the DFT code, 8 runs (204 to 217 atoms): 66 to 147 s each on one H100.", "PBEsol stresses of the perfect crystal, for its lattice, in the DFT code (2 atoms): 4 s on 16 vCPUs (AMD EPYC).", "PBEsol single point, with a search for lower electronic states, in the DFT code, 6 runs (205 to 217 atoms): 18 to 41 s each on one H100.", "r²SCAN single point, with a search for lower electronic states, in the DFT code, 2 runs (204 to 216 atoms): 422 to 516 s each on 32 vCPUs (AMD EPYC, Intel Xeon).", "PBEsol single point, with a search for lower electronic states, in the DFT code, 2 runs (204 to 216 atoms): 753 to 1,852 s each on 16 vCPUs (Intel Xeon).", "r²SCAN band edges of the perfect crystal (2 atoms): 3 s on 16 vCPUs (AMD EPYC).", "HSE06 band edges of the perfect crystal (2 atoms): 5 s on 16 vCPUs (AMD EPYC).", "DD-PBE0 band edges of the perfect crystal (2 atoms): 6 s on 16 vCPUs (AMD EPYC).", "PBEsol band edges of the perfect crystal (2 atoms): 4 s on 16 vCPUs (AMD EPYC).", "r²SCAN relaxations of forms, paths and saddles in the DFT code, 45 runs (217 atoms): 211 to 12,817 s each on 16 vCPUs (AMD EPYC 9755, Intel Xeon 6975P-C, Intel Xeon Platinum 8375C)."]}